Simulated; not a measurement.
{"formula": "MgAlH5", "space_group": "C222_1", "property": "relaxed structure and formation energy", "method": {"name": "r²SCAN", "program": "dft", "known_error": "On compounds other than oxides and halides in our tests, it missed measured formation enthalpies by 0.06 eV per atom and volumes by 1.6% on average. Its competing phases and elements may have used any of our builds. Put on one zero, their energies agreed within 0.13 meV per atom in nine of ten, but about one magnetic run in fifty ended in another state."}, "notes": ["A learned potential took the relaxation's first steps, and DFT finished it. No distortion of lower symmetry was looked for, except any that an order of spins or orbitals brings, so the crystal may be unstable against one.", "The hull is built from a list of measured and predicted phases of these elements, in the same method. Most of those were relaxed by a learned potential and then loosely by DFT, which in a few left the potential's cell as it was.", "The formation energy leaves out zero-point energy, which matters with so much hydrogen.", "A label such as H1 counts that element's sites, in the structure's order.", "The formation energy is relative to hcp Mg, fcc Al and H₂ molecules.", "The relaxed crystal is itself among the listed phases, one from the Materials Project.", "The gap in r²SCAN is typically 20 to 30% too narrow, by our tests."], "values": {"formation_energy_eV_per_atom": -0.144, "energy_above_hull_meV_per_atom": 9, "cohesive_energy_eV_per_atom": 2.57, "band_gap_eV": 3.92, "gap_is_direct": false, "least_direct_gap_eV": 4.14, "density_g_per_cm3": 1.5, "volume_Å3_per_atom": 8.89, "magnetic_order": "none", "dimensions_of_bonding": 3, "is_polar": false, "nearest_neighbours_Å": {"Al–H": 1.67, "Mg–H": 1.84}, "neighbours": {"Mg": "6 H (2 at 1.84, 2 at 1.97 and 2 at 2.00 Å) [MgH₆ octahedron, angles 72 to 106°]", "Al": "6 H (2 at 1.67, 2 at 1.75 and 2 at 1.78 Å) [AlH₆ octahedron, angles 82 to 94°]", "H1": "2 Al at 1.75 Å (132° apart)", "H2": "1 Al at 1.78 Å and 2 Mg at 1.97 and 2.00 Å", "H3": "1 Al at 1.67 Å and 1 Mg at 1.84 Å"}, "shortest_distances_of_other_pairs_Å": {"Mg–Al": 2.96, "Al–Al": 3.19, "Mg–Mg": 3.6}, "lowest_mixture_of_other_formulas": [{"formula": "AlH3", "space_group": "R-3c", "share_of_atoms": 0.571, "formation_energy_eV_per_atom": -0.068, "structure_is_from": "the Materials Project"}, {"formula": "MgH2", "space_group": "P4_2/mnm", "share_of_atoms": 0.429, "formation_energy_eV_per_atom": -0.265, "structure_is_from": "the Materials Project"}], "energy_above_that_mixture_meV_per_atom": 9}, "structure": {"cell": {"a": 4.522, "b": 12.959, "c": 4.247}, "sites": [["Mg", "4b", 0, 0.1797, 0.25], ["Al", "4b", 0, 0.4083, 0.25], ["H", "4a", 0.6573, 0, 0], ["H", "8c", 0.1551, 0.3051, 0.0293], ["H", "8c", 0.1962, 0.094, 0.9734]], "relaxed_in": "r²SCAN", "before_relaxation": {"source": "a calculated one from the Materials Project", "space_group": "C222_1", "cell": {"a": 4.508, "b": 13.012, "c": 4.273}, "sites": [["Mg", "4b", 0, 0.1793, 0.25], ["Al", "4b", 0, 0.4091, 0.25], ["H", "4a", 0.6644, 0, 0], ["H", "8c", 0.1555, 0.3053, 0.0295], ["H", "8c", 0.1909, 0.0921, 0.9704]]}}, "notes_on_the_results": {"notes": ["Through its 6 H, Mg shares an edge with 1 Al, and corners with 4 Mg (Mg–H–Mg 130°) and 4 Al. Through its 6 H, Al shares an edge with 1 Mg, and corners with 4 Mg and 2 Al (Al–H–Al 132°).", "Learned potentials relaxed some other structures of this formula and put them higher, and DFT didn't calculate them, so one may still be lower. The nearest are in space groups C2/c and Pna2_1, and are estimated to lie about 45 and 50 meV per atom higher.", "No moments survive from a start with parallel spins.", "The band gap is indirect, from a point near k = (0.23, 0, 0) to Γ. The least direct gap lies at a point near k = (0.13, 0, 0). Here k is in the reciprocal axes of the conventional cell."]}, "run_times": {"relaxation_and_ground_state": ["The learned potential PET-MAD, first guess at the structure, which DFT may not use (14 atoms): 11 s on 4 vCPUs (Intel Xeon).", "r²SCAN single point, 2 runs (14 atoms): 9 s (80 k-points, spin-polarised) and 10 s (288 k-points) on 4 vCPUs (Intel Xeon).", "r²SCAN relaxation (14 atoms, 80 k-points, 5 steps): 5 s on 16 vCPUs (AMD EPYC).", "r²SCAN single point with band energies, 3 runs (14 atoms, 80 k-points): from 7 s (bands at 100 k-points) to 8 s (bands at 11 k-points) on 4 vCPUs (Intel Xeon), summing to 23 s.", "Together these used 4.9 vCPU-minutes."]}}